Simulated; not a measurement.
{"material": "amorphous WO₃", "defect": "Nb in place of W", "method": "These results are calculated by density functional theory, in the hybrid HSE06 unless a key names another functional. The film is modelled by 6 periodic cells, with no surface, which were chosen from 7 for a low energy and a wide gap. First the learned potential PET-MAD-S 1.6 quenched them from the melt at about 70 K/ps, with springs to keep hot anions from pairing. r²SCAN then aged each by keeping whichever of over 100 local disturbances lowered it, and r²SCAN+rVV10 relaxed it to zero stress. Plain r²SCAN then relaxed its atoms once more. Each site is a random W atom of a cell. The film only relaxes about the defect, and isn't melted or annealed with it, so an impurity that was there during growth may be bonded otherwise. Our plane-wave PAW DFT code relaxed each charge at fixed volume and spin, first in r²SCAN (500 eV) from distorted starts and from the neighbouring charges' structures, and then in HSE06 (450 eV) from the best of those, at Γ. Spin–orbit coupling and zero-point motion are left out. Charged cells have Kumagai and Oba's correction, and vertical levels that of Gake et al., both in our own code, with the film's dielectric constants from perturbation theory in r²SCAN, at Γ in one to three of its cells.", "known_error": "In our tests, mostly on vacancies, H and main-group guests in oxides and nitrides, a site's thermodynamic level in HSE06 moved by 0.05 eV in VASP at the same structures (root mean square), by 0.2 in a cell four times as large, and by 0.2 with 60% more starts, which moved a mean of six sites by 0.1. Most hardly moved, and a few by 1 eV or more. Those starts moved HSE06's vertical levels by 0.4 eV, and formation energies in both HSE06 and r²SCAN by 0.2, apart from two sites in Si₃N₄. Where we compared them, HSE06's gaps of such cells lay from about 1.5 eV under measured ones (SiO₂ and AlN) to about 1 over (Nb₂O₅), so whether a level near an edge is in a real film's gap isn't settled.", "check_against_measurements": "In HSE06, eleven vertical levels in amorphous oxides were 0.9 eV from measured absorption, photoemission and detrapping energies (root mean square), which misses our bar of 0.6, though an absorption also has the attraction that these leave out. The error in a change was 1.2 eV, against 2.1 for predicting none. HSE06's thermodynamic levels in two silicate glasses failed against redox potentials in melts: under 80% of pairs were in order, and changes were worse than predicting none. A melt compensates each charge and these cells don't, and the errors follow the defect's charge, by about 1 eV for each unit.", "definitions": "A level is the Fermi level at which two relaxed charges are equal in energy, whatever barrier lies between them. A vertical level keeps the atoms of its first charge, and has no attraction between electron and hole. Each method's edges are its own highest filled and lowest empty levels of the same cell with nothing added. They can be tail states, and they and the film's own traps can lie on the miscoordinated atoms that a fast quench leaves. U is the level at which a charge gains an electron less that at which it loses one. It is given only at sites where every carrier is on or beside the defect, and the spin on the Nb changes in both steps with no bond between anions made or broken, so its mean needn't be the difference of the mean levels. A carrier counts as spread if under about half of it lies in a sphere of 15 atoms' volume. So small a cell can't hold a shallow, hydrogen-like state. A state with no unpaired electron is spin-restricted. Each method has its own state of each charge, which is the lowest that it found, except that one with a spread carrier has to be 0.7 eV lower to count, and one with a carrier trapped elsewhere 0.5 eV. Charges that weren't tried can be lower, as the film itself can trap further carriers. A bond is any contact within 0.45 Å of the covalent radii's sum that no third atom bridges at over 80°. Formation energies have the Fermi level at the method's own valence edge, and exchange atoms with bcc Nb and bcc W. They leave out what the glass itself gained, where undoing the defect shows a gain. If the Nb held all the change, its formal valence would be the charge plus 6. An atom's spin or share is that in its Voronoi cell.", "charges_tried": ["0", "−1", "−2", "−3"], "site": "6 of 6", "place_angstrom": [3.25, 9.88, 10.64], "bonds_of_the_W_that_was_there_in_r2scan": "O at 1.70, O at 1.85, O at 1.91, O at 1.92, O at 2.16, O at 2.24 Å", "the_host_cells_atoms_by_number_of_bonds_in_r2scan": {"O": {"1": 21, "2": 57, "3": 3}, "W": {"4": 4, "5": 10, "6": 13}}, "structure_before_relaxing_made_from_the_r2scan_host": {"lattice_angstrom": [[12.818, -0.626, 0.386], [-0.634, 13.418, -0.146], [0.397, -0.143, 13.068]], "positions_angstrom": {"O1": [1.51, 5.16, 4.54], "O2": [4.55, 10.48, 3.05], "O3": [9.74, 9.79, 2.03], "O4": [10.99, 12.22, 1.37], "O5": [0.11, 6.34, 6.6], "O6": [12.67, 10.28, 1.4], "O7": [3.08, 13.55, 7.87], "O8": [0.74, 8.16, 2.77], "O9": [7.07, 10.0, 2.17], "O10": [9.64, 12.09, 12.38], "O11": [1.46, 9.26, 10.87], "O12": [0.06, 8.62, 5.39], "O13": [5.07, 10.85, 0.42], "O14": [7.03, 4.53, 1.47], "O15": [9.37, 3.43, 2.21], "O16": [4.3, 1.3, 5.7], "O17": [1.73, 8.74, 7.62], "O18": [1.25, 0.39, 7.02], "O19": [3.68, 3.66, 4.48], "O20": [5.0, 13.12, 2.47], "O21": [11.99, 0.79, 12.95], "O22": [4.02, 8.7, 11.58], "O23": [7.78, 6.25, 3.57], "O24": [12.68, 12.21, 3.57], "O25": [4.4, 11.35, 11.08], "O26": [12.05, 1.22, 8.35], "O27": [1.98, 10.83, 3.9], "O28": [2.11, 11.34, 6.67], "O29": [3.83, 9.26, 5.94], "O30": [6.47, 2.17, 0.2], "O31": [-1.19, 9.17, 7.66], "O32": [0.16, 3.59, 6.24], "O33": [1.64, 0.34, 9.79], "O34": [12.13, 8.07, 13.01], "O35": [10.97, 7.43, 2.47], "O36": [5.68, 8.25, 3.86], "O37": [4.65, 11.35, 7.49], "O38": [1.65, 1.95, 4.9], "O39": [4.26, 2.11, 2.54], "O40": [10.07, 9.41, 12.48], "O41": [11.84, 9.55, 3.78], "O42": [2.25, 11.33, 9.26], "O43": [6.48, 0.33, 7.08], "O44": [8.61, 3.79, -0.59], "O45": [3.12, 0.14, 3.64], "O46": [8.27, 9.63, 4.52], "O47": [7.62, 7.46, 6.26], "O48": [11.5, 10.67, 6.2], "O49": [10.76, 1.0, 2.56], "O50": [3.85, 9.32, 8.99], "O51": [3.88, 8.53, 1.45], "O52": [2.83, 11.77, 1.5], "O53": [11.77, -0.79, 10.61], "O54": [11.85, 0.47, 5.69], "O55": [2.2, 6.17, 1.03], "O56": [5.01, 5.5, 3.34], "O57": [4.21, 12.28, 4.95], "O58": [10.28, 10.19, 9.89], "O59": [10.66, 4.45, 6.4], "O60": [8.38, 12.39, 1.83], "O61": [3.65, 6.07, 6.01], "O62": [10.01, 11.61, 3.8], "O63": [8.9, 14.14, 9.65], "O64": [2.97, 7.12, 3.47], "O65": [6.19, 7.43, 1.42], "O66": [2.41, 10.97, 12.31], "O67": [12.0, 5.85, 4.47], "O68": [-0.27, 11.7, 8.21], "O69": [11.75, 3.27, 4.19], "O70": [9.22, 2.01, 4.72], "O71": [12.84, 6.61, 9.52], "O72": [7.07, 1.95, 2.59], "O73": [10.3, 7.69, 5.16], "O74": [7.84, -1.38, 4.37], "O75": [8.83, 7.29, 0.8], "O76": [4.69, 13.44, 13.09], "O77": [9.98, 12.03, 7.99], "O78": [1.44, 8.76, 0.42], "O79": [9.42, 1.2, 13.67], "O80": [9.31, 9.51, 7.31], "O81": [12.42, 10.51, 11.88], "W82": [10.42, 0.08, 0.76], "W83": [8.84, 8.55, 5.81], "W84": [10.17, 8.3, 1.12], "W85": [11.03, 10.37, 7.79], "W86": [3.24, 5.53, 4.47], "W87": [8.04, 2.96, 0.77], "W88": [10.68, 10.76, 11.52], "W89": [5.53, 9.05, 2.37], "W90": [1.42, 12.69, 8.39], "W91": [2.29, 7.68, 1.8], "W92": [10.35, 13.43, 9.11], "W93": [4.38, 12.97, 6.67], "W94": [8.23, 11.22, 3.16], "W95": [5.67, 1.24, 1.8], "W96": [0.79, 9.82, 12.6], "W97": [4.19, 11.71, 12.94], "W98": [12.21, 4.47, 5.7], "W99": [10.27, 2.46, 3.47], "W100": [3.35, 1.84, 4.35], "W101": [12.07, 7.75, 4.24], "W102": [3.25, 11.8, 3.35], "W103": [0.23, 1.73, 6.3], "W104": [11.56, 11.19, 2.84], "W105": [6.52, 5.95, 2.47], "W106": [3.18, 10.04, 7.29], "W107": [0.15, 7.91, 7.59], "Nb108": [3.25, 9.88, 10.64]}}, "gap_in_hse06_ev": 3.77, "gap_in_r2scan_ev": 2.73, "levels": [{"charges": "0/−1", "above_valence_edge_in_hse06_ev": 1.04, "below_conduction_edge_in_hse06_ev": 2.73, "above_valence_edge_in_r2scan_ev": 0.31, "notes_on_hse06": ["Here the spin changes on the atoms beside the Nb, and hardly on the Nb itself."]}, {"charges": "−1/−2", "above_valence_edge_in_hse06_ev": 3.54, "below_conduction_edge_in_hse06_ev": 0.22, "above_valence_edge_in_r2scan_ev": 2.75, "notes_on_hse06": ["Here a carrier lies mainly on the film's atoms beyond the defect's first neighbours at charge −2, in a trap that the film has anyway or that the defect made."]}, {"charges": "−2/−3", "above_valence_edge_in_hse06_ev": 3.55, "below_conduction_edge_in_hse06_ev": 0.21, "above_valence_edge_in_r2scan_ev": 2.87, "notes_on_hse06": ["Here a carrier lies mainly on the film's atoms beyond the defect's first neighbours at charge −2 and −3, in a trap that the film has anyway or that the defect made."]}], "vertical_levels": [{"from_charge": "0", "to_charge": "−1", "above_valence_edge_in_hse06_ev": 3.17, "below_conduction_edge_in_hse06_ev": 0.6}], "states_in_hse06": [{"charge": "0", "unpaired_electrons": 1, "carriers": "on or beside the defect", "lowest_of_the_charges_tried_at_fermi_levels": "below 1.04 eV", "formation_energy_in_r2scan_ev": 0.47, "bonds_of_the_added_Nb": "O at 1.89, O at 1.90, O at 1.92, O at 1.92, O at 2.06, O at 2.23 Å", "atoms_with_most_spin": [{"atom": "O22", "spin": 0.93, "from_the_added_atom_angstrom": 1.9, "bonds": "Nb at 1.92 Å"}], "other_minima": [{"uncorrected_energy_over_this_in_hse06_ev": 0.41, "unpaired_electrons": 1}], "unpaired_electrons_tried_in_either_method": [1], "starts": {"HSE06": 3, "r²SCAN": 8}, "largest_force_ev_per_angstrom": 0.037, "relaxed_positions_of_atoms_that_moved_over_0.15_angstrom": {"O23": [7.71, 6.09, 3.57], "O71": [13.0, 6.64, 9.49], "O78": [1.5, 8.91, 0.52], "Nb108": [3.14, 10.03, 10.51]}}, {"charge": "−1", "unpaired_electrons": 0, "lowest_of_the_charges_tried_at_fermi_levels": "above 1.04 eV and below 3.54 eV", "formation_energy_in_r2scan_ev": 0.78, "correction_included_in_hse06_ev": 0.02, "bonds_of_the_added_Nb": "O at 1.69, O at 1.93, O at 1.99, O at 2.02, O at 2.25, O at 2.31 Å", "unpaired_electrons_tried_in_either_method": [0], "starts": {"HSE06": 1, "r²SCAN": 7}, "largest_force_ev_per_angstrom": 0.028, "relaxed_positions_of_atoms_that_moved_over_0.15_angstrom": {"O71": [12.99, 6.64, 9.48]}}, {"charge": "−2", "unpaired_electrons": 1, "carriers": "some trapped elsewhere in the film", "lowest_of_the_charges_tried_at_fermi_levels": "above 3.54 eV and below 3.55 eV", "formation_energy_in_r2scan_ev": 3.53, "correction_included_in_hse06_ev": 0.06, "bonds_of_the_added_Nb": "O at 1.70, O at 1.94, O at 2.00, O at 2.01, O at 2.23, O at 2.30 Å", "atoms_with_most_spin": [{"atom": "W91", "spin": 0.42, "from_the_added_atom_angstrom": 4.8, "bonds": "O at 1.68, O at 1.90, O at 1.91, O at 1.92, O at 1.94 Å"}, {"atom": "W96", "spin": 0.18, "from_the_added_atom_angstrom": 3.1, "bonds": "O at 1.80, O at 1.84, O at 1.89, O at 1.91, O at 1.97, O at 2.15 Å"}], "unpaired_electrons_tried_in_either_method": [1], "starts": {"HSE06": 2, "r²SCAN": 8}, "largest_force_ev_per_angstrom": 0.027, "relaxed_positions_of_atoms_that_moved_over_0.15_angstrom": {"O17": [1.75, 8.83, 7.48], "O23": [7.76, 6.1, 3.64], "O71": [12.97, 6.66, 9.44], "O75": [8.92, 7.26, 0.66]}}, {"charge": "−3", "unpaired_electrons": 2, "carriers": "some trapped elsewhere in the film", "lowest_of_the_charges_tried_at_fermi_levels": "above 3.55 eV", "formation_energy_in_r2scan_ev": 6.41, "correction_included_in_hse06_ev": -0.04, "bonds_of_the_added_Nb": "O at 1.69, O at 1.95, O at 1.99, O at 2.02, O at 2.19, O at 2.34 Å", "atoms_with_most_spin": [{"atom": "W96", "spin": 0.61, "from_the_added_atom_angstrom": 3.1, "bonds": "O at 1.83, O at 1.89, O at 1.90, O at 1.95, O at 2.05, O at 2.11 Å"}, {"atom": "W87", "spin": 0.54, "from_the_added_atom_angstrom": 8.4, "bonds": "O at 1.68, O at 1.93, O at 1.94, O at 2.04, O at 2.04, O at 2.29 Å"}, {"atom": "W82", "spin": 0.2, "from_the_added_atom_angstrom": 7.8, "bonds": "O at 1.69, O at 1.84, O at 1.92, O at 1.97, O at 2.04, O at 2.15 Å"}], "other_minima": [{"uncorrected_energy_over_this_in_hse06_ev": 0.06, "unpaired_electrons": 2}, {"uncorrected_energy_over_this_in_hse06_ev": 0.29, "unpaired_electrons": 0}], "unpaired_electrons_tried_in_either_method": [0, 2], "starts": {"HSE06": 4, "r²SCAN": 11}, "largest_force_ev_per_angstrom": 0.034, "relaxed_positions_of_atoms_that_moved_over_0.15_angstrom": {"O8": [0.64, 8.02, 2.76], "O14": [6.83, 4.56, 1.37], "O17": [1.77, 8.83, 7.43], "O19": [3.58, 3.67, 4.37], "O21": [11.9, 0.9, 13.0], "O22": [4.03, 8.53, 11.51], "O23": [7.66, 6.13, 3.53], "O25": [4.56, 11.28, 11.14], "O28": [2.23, 11.45, 6.71], "O29": [4.0, 9.35, 5.96], "O35": [10.85, 7.37, 2.56], "O56": [4.87, 5.52, 3.27], "O71": [13.03, 6.65, 9.42]}}]}